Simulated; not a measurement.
{"formula": "La3Pt8Ge", "space_group": "R3m", "property": "electric field gradients and quadrupole couplings", "method": {"name": "r²SCAN", "program": "dft", "known_error": "These runs use's own PAW data, which differ from the ground state's."}, "notes": ["The gradients are for atoms at rest. Vzz is the tensor's principal value of largest size. A coupling is the size of eQVzz/h, for the isotope's tabulated quadrupole moment Q (Stone, IAEA, INDC(NDS)-0833, 2021). A site's number counts its element's sites in the structure's order.", "Spin–orbit coupling is left out, which can move the gradients at and beside Pt. In our tests it moved some heavy elements' by next to nothing, and Bi's in Bi₂Se₃ by over half.", "At La1, La2, La3 and Ge, a coarser mesh of k-points may change the gradient by up to a quarter, or by 0.04 × 10²¹ V/m² where it is small."], "values": {"sites": {"La1": {"Vzz_1e21_V_per_m2": 3.71, "asymmetry": 0.0, "isotope": "139La", "quadrupole_coupling_size_MHz": 18.5, "highest_NQR_line_MHz": 3.95}, "La2": {"Vzz_1e21_V_per_m2": 3.22, "asymmetry": 0.0, "isotope": "139La", "quadrupole_coupling_size_MHz": 16.0, "highest_NQR_line_MHz": 3.44}, "La3": {"Vzz_1e21_V_per_m2": 6.52, "asymmetry": 0.0, "isotope": "139La", "quadrupole_coupling_size_MHz": 32.5, "highest_NQR_line_MHz": 6.95}, "Pt1": {"Vzz_1e21_V_per_m2": -27.2, "asymmetry": 0.0, "Vzz_axis": "along c"}, "Pt2": {"Vzz_1e21_V_per_m2": -21.1, "asymmetry": 0.0, "Vzz_axis": "along c"}, "Pt3": {"Vzz_1e21_V_per_m2": -19.5, "asymmetry": 0.41, "Vzz_axis": "at 65° to its shortest bond (to Ge)"}, "Pt4": {"Vzz_1e21_V_per_m2": -33.2, "asymmetry": 0.26, "Vzz_axis": "at 32° to its shortest bond (to Pt)"}, "Ge": {"Vzz_1e21_V_per_m2": -5.92, "asymmetry": 0.0, "isotope": "73Ge", "quadrupole_coupling_size_MHz": 28.0, "highest_NQR_line_MHz": 4.67}}}, "structure": {"cell": {"a": 5.535, "c": 27.043}, "sites": [["La", "3a", 0, 0, 0], ["La", "3a", 0, 0, 0.1334], ["La", "3a", 0, 0, 0.5295], ["Pt", "3a", 0, 0, 0.3214], ["Pt", "3a", 0, 0, 0.824], ["Pt", "9b", 0.1615, 0.8385, 0.409], ["Pt", "9b", 0.169, 0.831, 0.9053], ["Ge", "3a", 0, 0, 0.6732]], "relaxed_in": "r²SCAN", "starting_structure": "a calculated one from the Alexandria database"}, "ground_state": {"method": "r²SCAN", "program": "dft", "energy_above_hull_meV_per_atom": 71, "magnetic_order": "none"}, "notes_on_the_results": {"notes": ["By Löwdin's projections in the DFT code, Pt1's d orbitals hold 9.01 electrons, and dxy + dx²−y² − (dxz + dyz)/2 − dz² is +0.09, with z along the axis of Vzz; Pt2's d orbitals hold 8.97 electrons, and dxy + dx²−y² − (dxz + dyz)/2 − dz² is +0.12, with z along the axis of Vzz; Pt4's d orbitals hold 8.96 electrons, and dxy + dx²−y² − (dxz + dyz)/2 − dz² is +0.11, with z along the axis of Vzz. These counts move charge from anions to cations, so they compare only between sites with like neighbours, and to about 0.03 electron. A positive imbalance makes Vzz more positive, but uneven p orbitals, which aren't counted, often outweigh it.", "The gradient at Pt1, Pt2, Pt3 and Pt4 is what is left of large parts that cancel.", "We haven't compared a gradient at Pt1, Pt2, Pt3 and Pt4 with measurement, so the known error doesn't cover it."]}, "run_times": {"this_property": ["r²SCAN single point with electric field gradients (12 atoms, 864 k-points): 3.3 min on 4 vCPUs (Intel Xeon).", "r²SCAN single point with electric field gradients on a coarser k-mesh as a check (12 atoms, 392 k-points): 76 s on 4 vCPUs (Intel Xeon).", "r²SCAN single point (12 atoms, 392 k-points): 89 s on 4 vCPUs (Intel Xeon).", "Together these used 24 vCPU-minutes."]}}